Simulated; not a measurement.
{"title": "First ligand exchange, on hydroxylated monoclinic ZrO₂(-111), with 4.5 bridging OH per nm²: Zr(OtBu)₄ binds at O–H and loses OtBu as tBuOH", "sort": "first ligand exchange", "process": "Steps of this sort occur in a precursor's half-cycle of atomic layer deposition. These molecules and this surface are one of many combinations that were calculated for comparison, and need not be a working process.", "equation": "O–H* + Zr(OtBu)₄ → O–Zr(OtBu)₃* + tBuOH", "notation": "A star marks what is bound to the surface. OtBu is tert-butoxo.", "surface": "hydroxylated monoclinic ZrO₂(-111), with 4.5 bridging OH per nm²", "molecules": ["Zr(OtBu)₄, tetrakis(tert-butoxo)zirconium", "tBuOH, tert-butanol"], "series": [{"series": "on several surfaces: Zr(OtBu)₄ binds at X–H and loses OtBu as tBuOH", "what_changes": "the surface", "here": "hydroxylated monoclinic ZrO₂(-111), with 4.5 bridging OH per nm²"}, {"series": "on hydroxylated monoclinic ZrO₂(-111), with 4.5 bridging OH per nm²: ZrL₄ binds at O–H and loses L as HL", "what_changes": "the ligand L", "here": "OtBu"}, {"series": "on hydroxylated monoclinic ZrO₂(-111), with 4.5 bridging OH per nm²: Zr(OtBu)₄ loses one OtBu after another, the first as it arrives from the gas", "what_changes": "the number of ligands already lost", "here": 0}], "method": {"slab": "The slab was cut from the bulk crystal, with 3 trilayers, of which the lowest is held. Water was split on it, at places that were sought with the learned potential PET-MAD and ranked in r²SCAN+rVV10. Its back has the same ending, which is held too. The cell has r²SCAN+rVV10's own lattice constants. Every OH bridges two Zr, whereas half of those on the like face of HfO₂ are terminal, so the two differ in their sites as well as their cation. For this record DFT relaxed all but the 45 held atoms of the slab's 126 (Zr₃₆H₁₂O₇₈), in a periodic cell of 11.97 by 12.18 Å at 114° (1.33 nm²) that is 30 Å high. Any DFT that went into making the slab beforehand, as for its lattice constants, was done in our DFT code, another plane-wave PAW code.", "dft": "Plane-wave PAW DFT in VASP 6.6.1, with a cutoff of 500 eV, the Γ point alone, Gaussian smearing of 0.01 eV and a dipole correction. Each gas is one molecule in a box, at the same cutoff. The PAW datasets are VASP's C_GW_new, H_GW, O_GW_new and Zr_sv_GW, whose projectors are applied in real space on slabs. Structures were converged on r²SCAN+rVV10's own forces, to 0.03 eV/Å unless a doubt says otherwise, by our optimiser, in which a learned potential only chooses the next point. Each energy is then a single point from a fresh start, with its total moment held at a whole number. Where a closed shell on a slab had orbitals that polarise easily, or a narrow gap, a start with opposed moments was tried too, and a triplet if that won, if the gap was narrow or, in r²SCAN+rVV10, if one atom had filled and empty levels close together. A molecule with a small gap was tried at other total moments. Other methods began from r²SCAN+rVV10's moments, and on a slab kept an open shell's total. The lowest state is given, and that search can miss a lower one. The values in HSE06-D3(BJ), rev-vdW-DF2 and RPBE are such single points on r²SCAN+rVV10's structures, and not those methods' own minima or saddles. RPBE has no dispersion term, so can put a state that dispersion binds, as it does a large adsorbed molecule, far too high. Short launches in RPBE start each run, seed its spins, and print the charges of r²SCAN+rVV10's orbitals, which they then hold still. Their energies and forces, of which VASP can warn, aren't used.", "search": "Paths were searched with the potential PET-MAD (PET-MAD-S 1.6, learned from r²SCAN without spin), with D3(BJ) added. From 22 choices of reacting atoms it relaxed 288 poses with the bonds half made, tried to climb from 33 of them to saddles, and drove the bonds from 20 other starts, and found 44 paths, repeats included. The choices were of these sorts: at an OH bonded to two Zr, with that group's own hydrogen; at an O atom bonded to three Zr, with the proton of a neighbour, an OH bonded to two Zr; at an OH bonded to two Zr, with that group's own hydrogen, from a start that also touches an O atom bonded to three Zr. A second learned potential made 190 further searches for saddles and relaxed 200 poses of the adsorbed gas. The path that is given began as the second potential's proposal. 10 of the lowest paths were then tried in DFT. The record gives one that runs downhill from the gas if there is one, and otherwise the lowest, preferring those without side reactions. Each saddle has a negative curvature in DFT, and was followed down on both sides. A lower path, or another reaction altogether, may exist. Any barrier between the gas and the path's start wasn't searched for in DFT.", "zero_point_terms": "They are harmonic, from the vibrations of 12 atoms at and around the reacting bonds, with all the others held. Each is for r²SCAN+rVV10's own states, and needn't suit a method whose value is between others. None is given for a value whose free molecule isn't wholly among those atoms. DFT's are from central differences of 0.03 Å, which soften the turning of an X–H, so that a free H₂'s or HF's reads up to about 200i cm⁻¹. "}, "known_errors": ["This sort of step missed our check against measurements. Against 4 measured apparent activation energies, of silanes with silica's OH and of water with Al–CH₃, with zero-point terms added, r²SCAN+rVV10 was off by 0.27 eV on average (31% of their mean size), and too low in 2. On the same structures the error was 0.26 eV (30%) in HSE06-D3(BJ), 0.28 eV (33%) in rev-vdW-DF2, 0.48 eV (56%) in RPBE. Of 5 differences over 0.3 eV between those cases, r²SCAN+rVV10 had the right sign in 3, and was off by 0.45 eV (55%) on average. One reference was measured in supercritical CO₂, and one is our slope through two measured rates. No barrier of a metal precursor, or on a nitride, was checked. As a rough test of energies, one molecule's ligand exchanges in r²SCAN+rVV10 released this share of a whole cycle's measured heat, which includes the film's condensation: 72% for Al₂O₃. These checks, and any counts of repeated searches, are from calculations in our DFT code, another code. On our DFT code's structures for 81 cases, VASP's barriers and energies differed from that code's by a mean 0.016 eV in r²SCAN+rVV10 (1.4% of their mean size), by 0.009 eV or less in HSE06-D3(BJ) and RPBE (under 1%), and by 0.031 eV in rev-vdW-DF2 (3%). In the 38 quickest of 64 cases that were repeated whole, r²SCAN+rVV10's values differed by a median 0.013 eV (1%). But three of those searches ended with another path or site, and had values up to fourfold, or 1.5 eV, apart.", "In 97 random steps of this kind, searched with one potential, a second search with twice the tries found a path more than 0.1 eV lower, or one with no barrier, in 16, where barriers averaged 0.9 eV. Three slower ones hadn't ended, and neither search can find a mechanism that wasn't among its routes.", "In our DFT code, a finer k-mesh moved barriers and reaction energies by under 0.01 eV on average (under 1%), and by 0.17 eV at most.", "Energies are electronic ones, extrapolated to no smearing, with no zero-point, thermal or entropy terms and no spin–orbit coupling. They hold for this slab and coverage, and the slab's size wasn't varied for this case."], "doubts": ["Some of these results are doubtful; see the notes after them."], "reacting_bonds": {"site_and_mechanism": "at an OH bonded to two Zr, with that group's own hydrogen, from a start that also touches an O atom bonded to three Zr", "bonds_to_form": ["H125–O132", "Zr127–O119"], "bonds_to_break": ["O119–H125"], "pairs_that_the_search_drew_together": ["Zr127–O107"], "bonds_free_to_break_or_stay": ["Zr127–O132"]}, "outcome": "One saddle was found on the path. The path's largest rise is from the path's start to the products apart.", "values": [{"quantity": "barrier", "definition": "The energy of the saddle less that of the path's start.", "eV": {"r²SCAN+rVV10": 0.82, "HSE06-D3(BJ)": 0.8, "rev-vdW-DF2": 0.76, "RPBE": 0.63}, "agreement": "The slab's 3 methods with dispersion span 0.06 eV, or 7% of r²SCAN+rVV10's value.", "zero_point_term_to_add_eV": {"r²SCAN+rVV10": -0.07}}, {"quantity": "saddle's energy from the gas", "definition": "The energy of the saddle less that of the reactants apart. It's negative where the saddle lies below the gas's level.", "eV": {"r²SCAN+rVV10": -2.02, "HSE06-D3(BJ)": -2.25, "rev-vdW-DF2": -1.42, "RPBE": 2.43}, "agreement": "The slab's 3 methods with dispersion agree on the sign, and span 0.83 eV, or 41% of r²SCAN+rVV10's value. RPBE, without dispersion, has the opposite sign to r²SCAN+rVV10."}, {"quantity": "reverse barrier", "definition": "The energy of the saddle less that of the path's end.", "eV": {"r²SCAN+rVV10": 0.0, "HSE06-D3(BJ)": 0.01, "rev-vdW-DF2": -0.01, "RPBE": 0.02}, "agreement": "The slab's 3 methods with dispersion lie on both sides of zero, and span 0.02 eV.", "zero_point_term_to_add_eV": {"r²SCAN+rVV10": -0.06}}, {"quantity": "largest rise", "definition": "Each method's own largest rise from one state to a later one, between the reactants and the products, among the states that it calculated. In r²SCAN+rVV10 it's from the path's start to the products apart.", "eV": {"r²SCAN+rVV10": 1.67, "HSE06-D3(BJ)": 1.58, "rev-vdW-DF2": 1.53, "RPBE": 2.43}, "agreement": "The slab's 3 methods with dispersion span 0.14 eV, or 8% of r²SCAN+rVV10's value."}, {"quantity": "adsorption energy", "definition": "The energy of the path's start less that of the reactants apart. It's negative where the gas binds. The value includes a change of the surface's own, in which Zr103–O119 and Zr104–O120 parted. Only places near the reacting sites were searched.", "eV": {"r²SCAN+rVV10": -2.83, "HSE06-D3(BJ)": -3.04, "rev-vdW-DF2": -2.17, "RPBE": 1.79}, "agreement": "The slab's 3 methods with dispersion agree on the sign, and span 0.87 eV, or 31% of r²SCAN+rVV10's value. RPBE, without dispersion, has the opposite sign to r²SCAN+rVV10."}, {"quantity": "reaction energy", "definition": "The energy of the products apart less that of the reactants apart. It's negative where the step releases energy. The surface after was relaxed from this path's end, and may not be in its lowest form.", "eV": {"r²SCAN+rVV10": -1.16, "HSE06-D3(BJ)": -1.46, "rev-vdW-DF2": -0.64, "RPBE": 2.23}, "agreement": "The slab's 3 methods with dispersion agree on the sign, and span 0.82 eV, or 71% of r²SCAN+rVV10's value. RPBE, without dispersion, has the opposite sign to r²SCAN+rVV10."}, {"quantity": "reaction energy to the lowest product found", "definition": "The same equation's energy, to the lowest product of a separate search over sites and conformers, which a learned potential proposed and DFT relaxed. No path to that product was calculated. This case's series take this value. Its route or site, before it relaxed: at an OH bonded to two Zr, with that group's own hydrogen, from a start that also touches an O atom bonded to three Zr. In it O107 is bonded to Zr127, Zr103, Zr100 and Zr97; O119 is bonded to Zr127 and Zr97; Zr127 is bonded to O119, O146, O174, O160 and O107.", "eV": {"r²SCAN+rVV10": -2.41, "HSE06-D3(BJ)": -2.7, "rev-vdW-DF2": -1.97, "RPBE": 0.44}, "agreement": "The slab's 3 methods with dispersion agree on the sign, and span 0.73 eV, or 30% of r²SCAN+rVV10's value. RPBE, without dispersion, has the opposite sign to r²SCAN+rVV10."}, {"quantity": "reaction energy before anything leaves", "definition": "The energy of the path's end less that of the reactants apart.", "eV": {"r²SCAN+rVV10": -2.02, "HSE06-D3(BJ)": -2.26, "rev-vdW-DF2": -1.41, "RPBE": 2.4}, "agreement": "The slab's 3 methods with dispersion agree on the sign, and span 0.85 eV, or 42% of r²SCAN+rVV10's value. RPBE, without dispersion, has the opposite sign to r²SCAN+rVV10."}, {"quantity": "desorption energy of what leaves", "definition": "The energy of the products apart less that of the path's end. It includes the surface's relaxation afterwards, and no barrier to it was searched for.", "eV": {"r²SCAN+rVV10": 0.86, "HSE06-D3(BJ)": 0.8, "rev-vdW-DF2": 0.77, "RPBE": -0.18}, "agreement": "The slab's 3 methods with dispersion agree on the sign, and span 0.09 eV, or 10% of r²SCAN+rVV10's value. RPBE, without dispersion, has the opposite sign to r²SCAN+rVV10."}], "rate_constants": {"about": "log₁₀ of rates in s⁻¹ over one saddle at one site, by harmonic transition-state theory. Each takes its method's energies, and r²SCAN+rVV10's quantum vibrations of the atoms that the zero-point terms cover, with those under 50 cm⁻¹ raised to that. The spread is that of the methods with dispersion. It isn't the whole error, since tunnelling, other paths, anharmonic motion and the other atoms' entropy are left out. None is given where a barrier is too low for the theory, or from a molecule that the method binds by under 3kT. They haven't been checked against measurements, and aren't rates of growth or etching.", "tables": [{"of": "From the path's start over the saddle. The molecule can desorb instead, so this doesn't rank gases by how readily they react. The products lie above this saddle, so the whole step can be far slower.", "rates": [{"celsius": 100, "log10_per_second": {"r²SCAN+rVV10": 2.4, "HSE06-D3(BJ)": 2.6, "rev-vdW-DF2": 3.1, "RPBE": null}, "spread_in_decades": 0.7}, {"celsius": 200, "log10_per_second": {"r²SCAN+rVV10": 4.5, "HSE06-D3(BJ)": 4.7, "rev-vdW-DF2": 5.1, "RPBE": null}, "spread_in_decades": 0.6}, {"celsius": 300, "log10_per_second": {"r²SCAN+rVV10": 5.9, "HSE06-D3(BJ)": 6.0, "rev-vdW-DF2": 6.4, "RPBE": null}, "spread_in_decades": 0.5}, {"celsius": 400, "log10_per_second": {"r²SCAN+rVV10": 6.8, "HSE06-D3(BJ)": 7.0, "rev-vdW-DF2": 7.3, "RPBE": null}, "spread_in_decades": 0.5}]}]}, "notes": ["HSE06-D3(BJ)'s exact exchange is on VASP's coarser grid (PRECFOCK = Fast). "], "states": {"about": "All of these are r²SCAN+rVV10's, unless a key names another method. An atom's number is its place in the cell, and a bonded neighbour is any atom within about 1.3 times the sum of the covalent radii, which at a saddle can be a mere contact. Energies count from the surface before the step, with any arriving gas far away. An imaginary wavenumber is from DFT's curvature along a direction that the optimiser's model gave, so its size is roughly a lower limit. Stiff vibrations are the harmonic ones above 1300 cm⁻¹, of the atoms around the reacting bonds alone. A slab's gap and edges are those of the whole thin slab at its k-points, surface states and underside included, so they aren't the material's own. Where a molecule has no bound empty level, its LUMO is a state of its box. The dipole is the whole cell's, and is positive where its positive end is on top. Bader's charges are from VASP's smooth valence density, in basins that critic2 found, and in tests lay up to 0.23 e from those of our DFT code (about 6% of Si's, and 10% of H's). ", "in_order": [{"state": "the surface before the step", "is": "a minimum", "lengths_Å": {"O119–H125": 0.97}, "stiff_vibrations_per_cm": [3744], "bonded_neighbours_Å": {"O107": "Zr100 2.05, Zr103 2.17, Zr97 2.20", "O119": "H125 0.97, Zr97 2.19, Zr103 2.36", "H125": "O119 0.97"}, "bader_charges_e": {"O107": -1.3, "O119": -1.33, "H125": 0.63}, "gap_eV": {"r²SCAN+rVV10": 4.43, "HSE06-D3(BJ)": 5.54}, "band_edges_from_the_vacuum_eV": {"r²SCAN+rVV10": {"highest_filled": -6.53, "lowest_empty": -2.1}, "HSE06-D3(BJ)": {"highest_filled": -7.23, "lowest_empty": -1.69}}, "dipole_e_Å": -0.01}, {"state": "the arriving gas", "is": "a molecule of ZrC₁₆H₃₆O₄", "lengths_Å": {"Zr127–O132": 1.94}, "bonded_neighbours_Å": {"Zr127": "O146 1.93, O132 1.94, O174 1.94, O160 1.94", "O132": "C129 1.41, Zr127 1.94"}, "bader_charges_e": {"Zr127": 2.6, "O132": -1.25}, "homo_lumo_gap_eV": {"r²SCAN+rVV10": 5.77, "HSE06-D3(BJ)": 6.29}}, {"state": "the path's start", "is": "a minimum", "energy_eV": -2.83, "lengths_Å": {"H125–O132": 2.66, "Zr127–O119": 2.25, "O119–H125": 0.96, "Zr127–O107": 2.18, "Zr127–O132": 1.97}, "stiff_vibrations_per_cm": [3822], "bonded_neighbours_Å": {"O107": "Zr127 2.18, Zr100 2.24, Zr103 2.26, Zr97 2.38", "O119": "H125 0.96, Zr97 2.13, Zr127 2.25", "H125": "O119 0.96", "Zr127": "O132 1.97, O146 2.01, O174 2.15, O160 2.17, O107 2.18, O119 2.25", "O132": "C129 1.42, Zr127 1.97"}, "bader_charges_e": {"O107": -1.36, "O119": -1.33, "H125": 0.61, "Zr127": 2.67, "O132": -1.23, "sum over the atoms from the gas": -0.01}, "gap_eV": {"r²SCAN+rVV10": 4.14, "HSE06-D3(BJ)": 5.27}, "dipole_e_Å": 0.41, "other_bonds_since_the_reactants": "Zr100–O174 and Zr103–O160 formed, and Zr103–O119 and Zr104–O120 parted"}, {"state": "the saddle", "is": "a saddle", "energy_eV": -2.02, "lengths_Å": {"H125–O132": 1.09, "Zr127–O119": 2.19, "O119–H125": 1.37, "Zr127–O107": 2.05, "Zr127–O132": 2.27}, "angles_deg": {"O119–H125–O132": 144, "Zr127–O132–H125": 77, "H125–O119–Zr127": 76, "O132–Zr127–O119": 63}, "stiff_vibrations_per_cm": [2047], "bonded_neighbours_Å": {"O107": "Zr127 2.05, Zr100 2.22, Zr103 2.27, Zr97 2.49", "O119": "Zr97 1.99, Zr127 2.19", "H125": "O132 1.09, Zr127 2.29", "Zr127": "O146 1.98, O107 2.05, O174 2.11, O160 2.16, O119 2.19, O132 2.27, H125 2.29", "O132": "H125 1.09, C129 1.45, Zr127 2.27"}, "bader_charges_e": {"O107": -1.34, "O119": -1.31, "H125": 0.65, "Zr127": 2.67, "O132": -1.27}, "gap_eV": {"r²SCAN+rVV10": 4.28, "HSE06-D3(BJ)": 5.41}, "dipole_e_Å": 0.6, "other_bonds_since_the_reactants": "Zr100–O174 and Zr103–O160 formed, and Zr103–O119 and Zr104–O120 parted"}, {"state": "the path's end", "is": "a minimum", "energy_eV": -2.02, "lengths_Å": {"H125–O132": 1.03, "Zr127–O119": 2.15, "O119–H125": 1.51, "Zr127–O107": 2.04, "Zr127–O132": 2.33}, "stiff_vibrations_per_cm": [1342, 2625], "bonded_neighbours_Å": {"O107": "Zr127 2.04, Zr100 2.22, Zr103 2.27, Zr97 2.49", "O119": "Zr97 1.99, Zr127 2.15", "H125": "O132 1.03, Zr127 2.36", "Zr127": "O146 1.99, O107 2.04, O174 2.11, O119 2.15, O160 2.16, O132 2.33, H125 2.36", "O132": "H125 1.03, C129 1.46, Zr127 2.33"}, "bader_charges_e": {"O107": -1.33, "O119": -1.31, "H125": 0.67, "Zr127": 2.66, "O132": -1.27}, "gap_eV": {"r²SCAN+rVV10": 4.25, "HSE06-D3(BJ)": 5.4}, "dipole_e_Å": 0.67, "other_bonds_since_the_reactants": "Zr100–O174 and Zr103–O160 formed, and Zr103–O119 and Zr104–O120 parted"}, {"state": "the surface after the step", "is": "a minimum", "lengths_Å": {"Zr127–O119": 2.01, "Zr127–O107": 1.99}, "bonded_neighbours_Å": {"O107": "Zr127 1.99, Zr100 2.24, Zr103 2.30, Zr97 2.43", "O119": "Zr127 2.01, Zr97 2.03", "Zr127": "O107 1.99, O119 2.01, O174 2.08, O146 2.10, O160 2.12, C156 2.84, C172 2.88"}, "bader_charges_e": {"O107": -1.31, "O119": -1.27, "Zr127": 2.6}, "gap_eV": {"r²SCAN+rVV10": 4.32, "HSE06-D3(BJ)": 5.47}, "band_edges_from_the_vacuum_eV": {"r²SCAN+rVV10": {"highest_filled": -5.62, "lowest_empty": -1.31}, "HSE06-D3(BJ)": {"highest_filled": -6.39, "lowest_empty": -0.92}}, "dipole_e_Å": 0.58, "other_bonds_since_the_reactants": "Zr100–O174, Zr103–O160, Zr127–C156 and Zr127–C172 formed, and Zr103–O119 and Zr104–O120 parted"}, {"state": "the leaving gas", "is": "a molecule of C₄H₁₀O", "lengths_Å": {"H125–O132": 0.96}, "stiff_vibrations_per_cm": [1325, 3768], "bonded_neighbours_Å": {"H125": "O132 0.96", "O132": "H125 0.96, C129 1.44"}, "bader_charges_e": {"H125": 0.61, "O132": -1.18}, "homo_lumo_gap_eV": {"r²SCAN+rVV10": 6.2, "HSE06-D3(BJ)": 6.81}}]}, "structures": {"about": "Positions in Å of the reacting groups and the atoms that hold them, with the vacuum along +z. The slab is periodic in its plane, so two bonded atoms may be printed a cell apart. The minima and saddles are r²SCAN+rVV10's."}, "notes_on_the_results": {"doubts": ["This path's product lies 1.2 eV above the lowest that was found in r²SCAN+rVV10, so the rise to it is this path's alone, and the step's may be far lower."]}, "run_times": ["search for the step's paths with the learned potential PET-MAD and D3(BJ) (183 atoms): 12,628 s on 16 vCPUs (AMD EPYC).", "first guesses at the step's saddles with the learned potential PET-MAD and D3(BJ) (183 atoms): 1,223 s on 16 vCPUs (AMD EPYC).", "searches for saddles and their ends with a learned potential, and not DFT, 3 runs (183 atoms): 41 to 259 s each on one shared H100.", "turning groups about their bonds, with no energies: 4 s on 4 vCPUs (AMD EPYC).", "relaxations with a learned potential, and not DFT, 2 runs (168 to 183 atoms): 52 to 108 s each on one shared H100.", "checks of the proposed structures with the learned potential PET-MAD and D3(BJ), 2 runs (183 atoms): 134 to 2,572 s each on 8 vCPUs (AMD EPYC, Intel Xeon).", "r²SCAN+rVV10 relaxation in VASP, with the learned potential PET-MAD choosing the steps, 9 runs (126 to 183 atoms): 531 to 2,696 s each on 32 vCPUs (AMD EPYC, Intel Xeon).", "r²SCAN+rVV10 single point in VASP, after a rough start in RPBE, 12 runs (126 to 183 atoms): 436 to 1,598 s each on 32 vCPUs (AMD EPYC, Intel Xeon).", "r²SCAN+rVV10 relaxation of a molecule in VASP, with the learned potential PET-MAD choosing the steps, 3 runs (15 to 57 atoms): 162 to 3,152 s each on 8 vCPUs (AMD EPYC, Intel Xeon).", "r²SCAN+rVV10 single point of a molecule in VASP, after a rough start in RPBE, 3 runs (15 to 57 atoms): 117 to 665 s each on 8 vCPUs (AMD EPYC, Intel Xeon).", "r²SCAN+rVV10 search for saddles and their ends in VASP, with the learned potential PET-MAD choosing the steps (183 atoms): 29,374 s on 32 vCPUs (AMD EPYC).", "search for the lowest product with the learned potential PET-MAD and D3(BJ) (183 atoms): 1,068 s on 16 vCPUs (AMD EPYC).", "relaxations with the learned potential PET-MAD and D3(BJ) (168 atoms): 165 s on 16 vCPUs (Intel Xeon).", "rev-vdW-DF2 single point in VASP, after a rough start in RPBE, 6 runs (126 to 183 atoms): 282 to 528 s each on 16 vCPUs (AMD EPYC, Intel Xeon).", "RPBE single point in VASP, after a rough start in RPBE, 6 runs (126 to 183 atoms): 358 to 667 s each on 16 vCPUs (AMD EPYC, Intel Xeon).", "HSE06-D3(BJ) single point in VASP, after a rough start in RPBE, 6 runs (126 to 183 atoms): 1,256 to 2,229 s each on 32 vCPUs (AMD EPYC, Intel Xeon).", "rev-vdW-DF2 single point of a molecule in VASP, after a rough start in RPBE, 2 runs (15 to 57 atoms): 103 to 400 s each on 8 vCPUs (AMD EPYC, Intel Xeon).", "RPBE single point of a molecule in VASP, after a rough start in RPBE, 2 runs (15 to 57 atoms): 48 to 372 s each on 8 vCPUs (AMD EPYC, Intel Xeon).", "HSE06-D3(BJ) single point of a molecule in VASP, after a rough start in RPBE, 2 runs (15 to 57 atoms): 51 to 588 s each on 8 vCPUs (Intel Xeon).", "r²SCAN+rVV10 force constants by finite differences in VASP, 5 runs (126 to 183 atoms): 4,919 to 14,285 s each on 32 vCPUs (AMD EPYC, Intel Xeon).", "r²SCAN+rVV10 force constants by finite differences in VASP, 2 runs (15 to 57 atoms): 1,138 to 10,236 s each on 8 vCPUs (AMD EPYC, Intel Xeon)."]}